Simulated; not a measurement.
{"formula": "Mg14BiSb", "space_group": "P-6m2", "property": "electric field gradients and quadrupole couplings", "method": {"name": "r²SCAN", "program": "dft", "known_error": "In our tests on 74 crystals, 83 quadrupole couplings of various elements lay typically 10% from the measured ones, and within 25% four times in five, though small ones can be far off."}, "notes": ["The gradients are for atoms at rest. Vzz is the tensor's principal value of largest size. A coupling is the size of eQVzz/h, for the isotope's tabulated quadrupole moment Q (Stone, IAEA, INDC(NDS)-0833, 2021, and for Bi arXiv:2503.19488). A site's number counts its element's sites in the structure's order. The gradients are calculated with harder PAW data than usual, which can change the gradients at elements other than Bi by about a tenth.", "Spin–orbit coupling is left out, which can move the gradients at and beside Bi and Sb. In our tests it moved some heavy elements' by next to nothing, and Bi's in Bi₂Se₃ by over half."], "caution": "Some of these results are doubtful; see the notes after them.", "structure": {"cell": {"a": 6.379, "c": 10.431}, "sites": [["Mg", "2g", 0, 0, 0.2497], ["Mg", "3j", 0.8335, 0.1665, 0], ["Mg", "3k", 0.8347, 0.1653, 0.5], ["Mg", "6n", 0.5039, 0.4961, 0.2531], ["Bi", "1c", "1/3", "2/3", 0], ["Sb", "1d", "1/3", "2/3", 0.5]], "relaxed_in": "r²SCAN", "starting_structure": "a calculated one from the Alexandria database"}, "values": {"sites": {"Mg1": {"Vzz_1e21_V_per_m2": -0.02}, "Mg2": {"Vzz_1e21_V_per_m2": 0.87, "asymmetry": 0.36, "isotope": "25Mg", "quadrupole_coupling_size_MHz": 4.17, "highest_NQR_line_MHz": 1.22}, "Mg3": {"Vzz_1e21_V_per_m2": 1.0, "asymmetry": 0.1, "isotope": "25Mg", "quadrupole_coupling_size_MHz": 4.8, "highest_NQR_line_MHz": 1.44}, "Mg4": {"Vzz_1e21_V_per_m2": -0.59, "asymmetry": 0.73, "isotope": "25Mg", "quadrupole_coupling_size_MHz": 2.84, "highest_NQR_line_MHz": 0.786}, "Bi": {"Vzz_1e21_V_per_m2": 16.0, "asymmetry": 0.0, "Vzz_axis": "along c", "isotope": "209Bi", "quadrupole_coupling_size_MHz": 163, "highest_NQR_line_MHz": 27.2}, "Sb": {"Vzz_1e21_V_per_m2": 5.59, "asymmetry": 0.0, "isotope": "121Sb", "quadrupole_coupling_size_MHz": 73.5, "highest_NQR_line_MHz": 22.0}}}, "ground_state": {"method": "r²SCAN", "program": "dft", "energy_above_hull_meV_per_atom": 80, "magnetic_order": "none"}, "notes_on_the_results": {"notes": ["At Bi, a coarser mesh of k-points changes the gradient by 13%.", "By Löwdin's projections, Bi's p orbital along the axis of Vzz holds 1.50 electrons, and the two across it 1.57 each on average. These counts move charge from anions to cations, so they compare only between sites with like neighbours, and to about 0.03 electron. In our tests an imbalance of under 0.2 electron followed the gradient poorly.", "At Mg1, Mg2, Mg3, Mg4 and Sb, a coarser mesh of k-points may change the gradient by up to a quarter, or by 0.04 × 10²¹ V/m² where it is small.", "At Mg1 the asymmetry comes out as 0.00, and 25Mg's coupling and highest NQR line as 0.083 and 0.025 MHz. Only Vzz is given as a value, and it shows only that the gradient is near zero, since in a metal so small a one may be mostly the k-mesh's noise.", "The remaining notes are on the crystal's structure and ground state.", "Learned potentials relaxed some other structures of this formula and put them higher, and DFT didn't calculate them, so one may still be lower."]}, "run_times": {"this_property": ["r²SCAN single point with electric field gradients (16 atoms, 600 k-points, 800 eV cutoff): 34 s on 16 vCPUs (AMD EPYC).", "r²SCAN single point with electric field gradients (16 atoms, 320 k-points, 800 eV cutoff): 79 s on 4 vCPUs (AMD EPYC).", "r²SCAN single point (16 atoms, 847 k-points): 28 s on 16 vCPUs (AMD EPYC).", "Together these used 22 vCPU-minutes."]}}